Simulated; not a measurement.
{"formula": "In3GaN4", "space_group": "Cm", "property": "core-level shift in X-ray photoemission", "of": {"line": "N 1s", "reference": "TiN, in space group 225"}, "method": {"name": "r²SCAN without spin–orbit coupling, with a core electron taken out of one atom in a supercell of 64 atoms, and the valence electrons relaxed (ΔSCF). Our own script subtracts the reference crystal's result", "program": "VASP 6.6.1, with our DFT code and pydefect 0.10.1 for a charged supercell's images", "known_error": "In our tests on 31 lines of mostly covalent crystals with a gap and no oxygen or halogen, it missed the measured shifts by 0.3 eV on average, usually too high, and by about 0.9 in diamond, AlN and ZnS, while in ionic oxides most shifts were about 1 eV too high."}, "notes": ["The hole leaves the supercell charged. The screening part includes a correction of +0.25 eV for its periodic images, with the electrons' permittivity of 8.1 to 8.3 that our DFT code gives in r²SCAN.", "Counted from the valence band's top, as the known error's measurements of such crystals are too, a shift tells as much of that top as of the atom's charge. Counted from the Fermi level, as most spectra are, the line would lie higher by up to that top's real distance from the conduction band. The top is r²SCAN's, whose error differs between kinds of state, so a small shift between two crystals with unlike tops may be the functional's.", "The sites of N are numbered as the structure lists them, and a value without a site is the mean over its atoms.", "A positive shift is a higher binding energy than the reference's. The initial-state part is from the level's depth in the ground state, and the screening part is positive where the hole is screened less well than in the reference. Satellites, vibrations and surfaces are left out.", "The level's depth is from the crystal's own cell, and the screening part from two runs of the supercell with the same settings, with the hole and without. There the hole's atom is a species of its own, and the others may have softer PAW files.", "The reference was calculated at its measured structure."], "caution": "The crystal's structure or ground state is in some doubt; see the notes after the results.", "values": {"binding_energy_from_the_valence_band_top_eV": 395.35, "binding_energy_shift_eV": -1.82, "initial_state_part_eV": -2.11, "screening_part_eV": 0.29, "binding_energy_from_the_valence_band_top_by_site_eV": {"N1": 395.57, "N2": 395.13, "N3": 395.39, "N4": 395.31}, "binding_energy_shift_by_site_eV": {"N1": -1.6, "N2": -2.04, "N3": -1.78, "N4": -1.86}, "initial_state_part_by_site_eV": {"N1": -1.85, "N2": -2.35, "N3": -2.07, "N4": -2.17}, "screening_part_by_site_eV": {"N1": 0.25, "N2": 0.31, "N3": 0.29, "N4": 0.31}, "counted_from": "the valence band's top", "reference_counted_from": "the Fermi level"}, "structure": {"cell": {"a": 12.681, "b": 3.449, "c": 5.992, "beta": 117.93}, "sites": [["In", "2a", 0, 0, 0], ["In", "2a", 0.2441, 0, 0.9068], ["In", "2a", 0.4888, 0, 0.4893], ["Ga", "2a", 0.7457, 0, 0.4176], ["N", "2a", 0.1947, 0, 0.2137], ["N", "2a", 0.4337, 0, 0.0975], ["N", "2a", 0.6827, 0, 0.6624], ["N", "2a", 0.9213, 0, 0.5933]], "relaxed_in": "r²SCAN", "starting_structure": "an ordered model of a disordered alloy, made by putting other elements into a structure from the Materials Project or the Crystallography Open Database and relaxing it with the learned potential PET-OMat"}, "ground_state": {"method": "r²SCAN", "program": "our DFT code", "energy_above_hull_meV_per_atom": 47, "magnetic_order": "none"}, "notes_on_the_results": {"notes": ["The remaining notes are on the crystal's structure and ground state.", "Another structure of this formula, one from the Materials Project in space group P6_3mc, lies 26 meV per atom below the crystal.", "In r²SCAN, a gap as narrow as this crystal's is often half the real one, or less."]}, "run_times": {"this_property": ["Our DFT code, r²SCAN DFPT permittivity and Born charges with their ground state (8 atoms, 288 k-points, further k-points of its own for the field's response): 37 s on 16 vCPUs (AMD EPYC).", "pydefect, image-charge correction: 3 s on 4 vCPUs (AMD EPYC).", "Its runs, timed or not, include those on its reference."]}}